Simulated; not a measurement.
{"formula": "Mg6In12Sn", "space_group": "R-3m", "property": "relaxed structure and formation energy", "method": {"name": "r²SCAN", "program": "dft", "known_error": "On alloys and other crystals with few anions or none in our tests, it missed measured formation enthalpies by 0.05 eV per atom and volumes by 1.5% on average. Its competing phases and elements may have used any of our builds. Put on one zero, their energies agreed within 0.13 meV per atom in nine of ten, but about one magnetic run in fifty ended in another state."}, "notes": ["A learned potential took the relaxation's first steps, and DFT finished it. No distortion of lower symmetry was looked for, except any that an order of spins or orbitals brings, so the crystal may be unstable against one.", "The values with spin–orbit coupling rest on a further run, with no atom moved. All the others leave it out.", "The hull is built from a list of measured and predicted phases of these elements, in the same method. Most of those were relaxed by a learned potential and then loosely by DFT, which in a few left the potential's cell as it was.", "The states at the Fermi level are averaged over about 0.1 eV.", "A label such as In1 counts that element's sites, in the structure's order.", "The formation energy is relative to hcp Mg, tetragonal In and grey Sn.", "Our list of phases has no other structure of this formula, so none was compared.", "r²SCAN puts grey tin, the reference for Sn, about 0.1 eV per atom too far below white tin, the metal (against the real difference in Mehl et al., arXiv:2010.07168). So a metal's formation energy can be about 0.1 eV too high for each Sn atom, as our fit to measured intermetallics also finds, with a wide scatter. That changes its energy above the hull only where elemental Sn is a competing phase."], "structure": {"cell": {"a": 13.453, "c": 9.242}, "sites": [["Mg", "18h", 0.0893, 0.9107, 0.76], ["In", "18f", 0.2719, 0, 0], ["In", "18h", 0.1197, 0.8803, 0.4382], ["Sn", "3a", 0, 0, 0]], "relaxed_in": "r²SCAN", "before_relaxation": {"source": "a calculated one from the Alexandria database", "space_group": "R-3m", "cell": {"a": 13.335, "c": 9.648}, "sites": [["Mg", "18h", 0.0864, 0.9136, 0.7548], ["In", "18f", 0.2653, 0, 0], ["In", "18h", 0.121, 0.879, 0.4383], ["Sn", "3a", 0, 0, 0]]}}, "values": {"formation_energy_eV_per_atom": -0.015, "energy_above_hull_meV_per_atom": 96, "cohesive_energy_eV_per_atom": 2.24, "band_gap_eV": 0.0, "states_at_fermi_level_per_eV_per_atom": 0.45, "unenhanced_sommerfeld_coefficient_mJ_per_K2_per_mol_of_atoms": 1.05, "density_g_per_cm3": 5.65, "volume_Å3_per_atom": 25.41, "magnetic_order": "none", "formation_energy_with_spin_orbit_eV_per_atom": -0.017, "band_gap_with_spin_orbit_eV": 0.0, "states_at_fermi_level_with_spin_orbit_per_eV_per_atom": 0.45, "dimensions_of_bonding": 3, "is_polar": false, "nearest_neighbours_Å": {"In–In": 2.92, "Mg–Sn": 3.04, "Mg–In": 3.06}, "neighbours": {"Mg": "1 Sn at 3.04 Å, 7 In at 3.06 to 3.23 Å and 2 Mg at 3.60 Å", "In1": "4 Mg (2 at 3.07 and 2 at 3.23 Å), 8 In (2 at 3.33, 4 at 3.40 and 2 at 3.66 Å) and 1 Sn at 3.66 Å", "In2": "7 In at 2.92 to 3.40 Å and 3 Mg (1 at 3.06 and 2 at 3.11 Å)", "Sn": "6 Mg at 3.04 Å and 6 In at 3.66 Å [distorted cuboctahedron]"}, "lowest_mixture_of_other_formulas": [{"formula": "Mg2In5", "space_group": "P4/mbm", "share_of_atoms": 0.737, "formation_energy_eV_per_atom": -0.096, "structure_is_by_analogy": true}, {"formula": "Mg2Sn", "space_group": "Fm-3m", "share_of_atoms": 0.158, "formation_energy_eV_per_atom": -0.26, "structure_is_from": "the Materials Project"}, {"formula": "In", "share_of_atoms": 0.105}], "energy_above_that_mixture_meV_per_atom": 96}, "notes_on_the_results": {"notes": ["No moments survive from a start with parallel spins."]}, "run_times": {"relaxation_and_ground_state": ["The learned potential PET-MAD, first guess at the structure, which DFT may not use (19 atoms): 16 s on 4 vCPUs (AMD EPYC).", "r²SCAN single point, 2 runs (19 atoms): 15 s (80 k-points, light settings) and 54 s (3×3×3 k-mesh, spin-polarised) on 4 vCPUs (Intel Xeon).", "r²SCAN single point, 2 runs (19 atoms): 13 s (80 k-points, spin-polarised, light settings) and 15 s (6×6×6 k-mesh) on 16 vCPUs (Intel Xeon).", "r²SCAN relaxation (19 atoms, 100 k-points, 7 steps): 28 s on 16 vCPUs (Intel Xeon).", "r²SCAN single point with band energies (19 atoms, 5×5×5 k-mesh, bands at 66 k-points): 23 s on 16 vCPUs (Intel Xeon).", "r²SCAN single point with density of states (19 atoms, 54 k-points, 432-point k-mesh for the density of states): 24 s on 16 vCPUs (Intel Xeon).", "r²SCAN+SOC single point with density of states (19 atoms, 54 k-points, 432-point k-mesh for the density of states): 54 s on 16 vCPUs (Intel Xeon).", "Together these used 48 vCPU-minutes."]}}